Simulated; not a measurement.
{"conductor": "Ti (hcp)", "space_group": "P6_3/mmc (194)", "shape": "a free-standing (0001) film", "atoms_in_the_bare_cut's_repeat": "Ti3", "nominal_thickness_nm_at_r²SCAN's_lattice": 0.7, "series": ["The (0001) films of Ti (hcp)", "Conductors' bare films of about 0.7 nm in thickness"], "about": "The ballistic conductance counts the channels that are open along the current, with the atoms at rest. It's the most that this perfect periodic structure could pass, with ideal contacts, and isn't a resistivity: a real line conducts far less once it's longer than a mean free path, and roughness can scatter its surface's states most.", "method": "Plane-wave PAW DFT in VASP, in r²SCAN, PBEsol and RPBE, at 450 eV, with the datasets Ti_pv, about 15 Å of vacuum and no dipole correction. The structure is r²SCAN's, and in PBEsol and RPBE it's scaled evenly to that method's own bulk volume, without being relaxed again. The self-consistent run, which gives the work function, has a Gaussian smearing of 0.06 eV, and k-points that span 60 Å or more. In its fixed potential we took the bands and their slopes at 678 k-points in r²SCAN, on a mesh that is 2 times as fine near the Fermi level. Our own script then continued each level linearly across its cell of that mesh, found the chemical potential at 300 K, and averaged the number of open channels over the electrons' energies. The bulk's values are calculated likewise, along the same direction. The nominal thickness is that of a layer that holds the conductor's atoms at the bulk's mean volume for an atom. The excess energy is at 0 K, over as much of the bulk crystal as its atoms make. 1 fΩ m² is 10⁻¹⁵ Ω m², and one quantum is 77.5 µS.", "structure_found_by": "It's a flat cut through the crystal. It keeps r²SCAN's bulk lattice along its plane, in the shortest repeat. PBEsol relaxed all its atoms, both as cut and from a shaken start with no symmetry. The shaken one ended no lower, to within 4 meV, so r²SCAN then relaxed the other. Longer repeats and other packings weren't searched, so it needn't be the lowest form, and a real film might reconstruct or break up. r²SCAN's relaxation has 0.1 eV of smearing, and k-points that span 40 Å or more. With those it also tried a start with parallel moments and one with mixed signs. The cell is 0.198 eV lower with moments, so it was relaxed again with them, and the other methods start from those. Each method's final run also started from larger moments, whose state is taken, with no further relaxation, if it's over 3 meV lower. Another magnetic order may be lower still.", "tests": "Our sums gave free electrons' exact conductance within 1% in one, two and three dimensions, but they can miscount at a node or a small gap, usually upwards, unless the mesh there is very fine. Several metals' bulk conductances are within about 1% of those that a second code, our DFT code, gave by another method, and CoSi's and CuAl2's within 3%. A finer mesh moved most tested bulks' by at most about 1%. In seven films, of Cu, Ru, Mo, NiAl, MoP, CoSi and NbAs, a cutoff of 600 eV, 5 Å more vacuum, denser k-points or a finer mesh for the bands moved r²SCAN's conductance by at most 1.1%, its excess energy by 0.4% and its work function by 0.03 eV (0.7%). ", "lab_check": "The conductance hasn't been checked against measurements. The work functions missed our check, on 24 clean faces of ten elements, in films of 1.5 nm or more, against Derry, Kern and Worth's recommended values (as arXiv:1902.07811 quotes them). On average r²SCAN's were 0.28 eV (5.9%) off, PBEsol's 0.20 eV (4.2%) and RPBE's 0.41 eV (8.7%), mostly too low, where our mark was 5%. Their changes between faces were 38 to 43% off, against a mark of 35%, though about 89% had the right sign.", "doubts": ["Some of these results are doubtful; see the notes after them."], "results": {"r²SCAN": {"ballistic_conductance_along": {"[11-20]": {"in_quanta_of_2e2_over_h_per_nm_of_width": 6.96, "per_area_of_the_cross_section_per_fOhm_m2": 0.775, "the_bulk's_per_fOhm_m2": 0.612, "over_the_bulk's": 1.27, "quanta_with_the_chemical_potential_shifted_by_eV": {"-0.2": 8.09, "-0.1": 8.25, "+0.1": 6.95, "+0.2": 6.74}, "percent_in_the_up_spin": 70, "conductivity_over_the_bulk's_if_all_states_had_one_lifetime": 1.09}, "[1-100]": {"in_quanta_of_2e2_over_h_per_nm_of_width": 7.02, "per_area_of_the_cross_section_per_fOhm_m2": 0.782, "the_bulk's_per_fOhm_m2": 0.595, "over_the_bulk's": 1.31, "quanta_with_the_chemical_potential_shifted_by_eV": {"-0.2": 7.99, "-0.1": 8.25, "+0.1": 6.91, "+0.2": 6.65}, "percent_in_the_up_spin": 70, "conductivity_over_the_bulk's_if_all_states_had_one_lifetime": 1.09}}, "density_of_states_at_the_chemical_potential_per_eV_and_atom_of_the_conductor": 1.18, "the_bulk's_density_of_states": 0.801, "work_function_eV": 4.14, "excess_energy_eV_per_atom": 0.631, "excess_energy_per_nominal_surface_J_m2": 2.03, "moments_in_the_atoms'_spheres_muB": {"least": -0.24, "most": 0.97, "sum": 1.7}}, "PBEsol": {"lengths_scaled_by": 0.9885, "ballistic_conductance_along": {"[11-20]": {"in_quanta_of_2e2_over_h_per_nm_of_width": 10.4, "per_area_of_the_cross_section_per_fOhm_m2": 1.17, "the_bulk's_per_fOhm_m2": 0.653, "over_the_bulk's": 1.79, "quanta_with_the_chemical_potential_shifted_by_eV": {"-0.2": 9.5, "-0.1": 9.44, "+0.1": 11.2, "+0.2": 11.3}, "percent_in_the_up_spin": 44, "conductivity_over_the_bulk's_if_all_states_had_one_lifetime": 1.61}, "[1-100]": {"in_quanta_of_2e2_over_h_per_nm_of_width": 10.1, "per_area_of_the_cross_section_per_fOhm_m2": 1.13, "the_bulk's_per_fOhm_m2": 0.63, "over_the_bulk's": 1.8, "quanta_with_the_chemical_potential_shifted_by_eV": {"-0.2": 9.13, "-0.1": 9.09, "+0.1": 11.0, "+0.2": 11.1}, "percent_in_the_up_spin": 44, "conductivity_over_the_bulk's_if_all_states_had_one_lifetime": 1.61}}, "density_of_states_at_the_chemical_potential_per_eV_and_atom_of_the_conductor": 1.59, "the_bulk's_density_of_states": 0.924, "work_function_eV": 4.42, "excess_energy_eV_per_atom": 0.663, "excess_energy_per_nominal_surface_J_m2": 2.19, "moments_in_the_atoms'_spheres_muB": {"least": -0.1, "most": 0.44, "sum": 0.78}}, "RPBE": {"lengths_scaled_by": 1.0106, "ballistic_conductance_along": {"[11-20]": {"in_quanta_of_2e2_over_h_per_nm_of_width": 9.48, "per_area_of_the_cross_section_per_fOhm_m2": 1.04, "the_bulk's_per_fOhm_m2": 0.62, "over_the_bulk's": 1.68, "quanta_with_the_chemical_potential_shifted_by_eV": {"-0.2": 6.4, "-0.1": 7.75, "+0.1": 10.6, "+0.2": 11.2}, "percent_in_the_up_spin": 52, "conductivity_over_the_bulk's_if_all_states_had_one_lifetime": 1.43}, "[1-100]": {"in_quanta_of_2e2_over_h_per_nm_of_width": 9.28, "per_area_of_the_cross_section_per_fOhm_m2": 1.02, "the_bulk's_per_fOhm_m2": 0.601, "over_the_bulk's": 1.7, "quanta_with_the_chemical_potential_shifted_by_eV": {"-0.2": 6.26, "-0.1": 7.56, "+0.1": 10.4, "+0.2": 10.9}, "percent_in_the_up_spin": 53, "conductivity_over_the_bulk's_if_all_states_had_one_lifetime": 1.43}}, "density_of_states_at_the_chemical_potential_per_eV_and_atom_of_the_conductor": 1.63, "the_bulk's_density_of_states": 0.956, "work_function_eV": 4.09, "excess_energy_eV_per_atom": 0.58, "excess_energy_per_nominal_surface_J_m2": 1.83, "moments_in_the_atoms'_spheres_muB": {"least": -0.13, "most": 0.66, "sum": 1.19}}}, "agreement_on_the_conductance_per_area": {"[11-20]": {"range_across_methods_as_percent_of_their_mean": 40, "it_is": "above the bulk's in every method"}, "[1-100]": {"range_across_methods_as_percent_of_their_mean": 36, "it_is": "above the bulk's in every method"}}, "inside_the_film": {"about": "In r²SCAN. The shares of the conductance along [11-20] weigh each state by its projections on the atoms' spheres, which favour d orbitals.", "layers": 3, "spacings_of_the_top_layers_in_the_bulk_and_here_A": [[2.319, 2.271], [2.319, 2.271]], "percent_of_the_conductance_by_layer_from_the_top": [["Ti", 37.3], ["Ti", 25.3], ["Ti", 37.3]]}, "structure_in_r²SCAN": {"repeat_A": [[2.9357, 0.0, 0.0], [1.4679, 2.5424, 0.0]], "currents'_directions": {"[11-20]": [1.0, 0.0, 0.0], "[1-100]": [0.0, -1.0, 0.0]}, "atoms_A": [["Ti", 1.468, 0.847, 7.529], ["Ti", 2.936, 1.695, 9.8], ["Ti", 1.468, 0.847, 12.071]], "their_moments_muB": [0.97, -0.25, 0.97]}, "notes_on_the_results": {"doubts": ["It has moments in r²SCAN, unlike the bulk in these runs. r²SCAN tends to overestimate a metal's moments, so they may be too large or spurious.", "The methods differ by over half on the largest moment, which is part of their spread."]}, "run_times": ["r²SCAN relaxation of a bulk crystal, in VASP, 2 runs (2 atoms): 20 to 37 s each on 16 vCPUs (Intel Xeon).", "r²SCAN bands of a bulk crystal, in VASP (2 atoms): 178 s on 16 vCPUs (AMD EPYC).", "PBEsol relaxation of a bulk crystal, in VASP, 2 runs (2 atoms): 11 to 24 s each on 16 vCPUs (AMD EPYC, Intel Xeon).", "PBEsol bands of a bulk crystal, in VASP (2 atoms): 70 s on 16 vCPUs (AMD EPYC).", "RPBE relaxation of a bulk crystal, in VASP, 2 runs (2 atoms): 8 to 22 s each on 16 vCPUs (AMD EPYC, Intel Xeon).", "RPBE bands of a bulk crystal, in VASP (2 atoms): 111 s on 16 vCPUs (Intel Xeon).", "PBEsol relaxation of a film, in VASP, 2 runs (3 atoms): 25 to 59 s each on 16 vCPUs (AMD EPYC).", "r²SCAN relaxation of a film, in VASP, 2 runs (3 atoms): 87 to 282 s each on 16 vCPUs (AMD EPYC).", "r²SCAN single point of a film, in VASP, 3 runs (3 atoms): 117 to 269 s each on 16 vCPUs (AMD EPYC).", "r²SCAN bands of a film, in VASP (3 atoms): 1,103 s on 16 vCPUs (AMD EPYC).", "r²SCAN single point of a bulk crystal, in VASP (2 atoms): 41 s on 16 vCPUs (AMD EPYC).", "PBEsol bands of a film, in VASP (3 atoms): 775 s on 16 vCPUs (AMD EPYC).", "PBEsol single point of a film, in VASP (3 atoms): 125 s on 16 vCPUs (AMD EPYC).", "PBEsol single point of a bulk crystal, in VASP (2 atoms): 23 s on 16 vCPUs (AMD EPYC).", "RPBE bands of a film, in VASP (3 atoms): 852 s on 16 vCPUs (AMD EPYC).", "RPBE single point of a film, in VASP (3 atoms): 97 s on 16 vCPUs (Intel Xeon).", "RPBE single point of a bulk crystal, in VASP (2 atoms): 43 s on 16 vCPUs (Intel Xeon)."]}